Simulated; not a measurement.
{"formula": "BaPt2S3", "space_group": "P4_12_12", "property": "Seebeck coefficient against doping and temperature", "of": {"carriers": "holes"}, "method": {"name": "Boltzmann equation at a constant relaxation time, on HSE06's bands with spin–orbit coupling, as our own script fitted them to its levels and r²SCAN's", "program": "The DFT code and BoltzTraP2 26.3.1", "known_error": "In our only tests with gaps over 1 eV in r²SCAN, on three oxides and TiCoSb, whose gaps reach 2.2 eV, it fell short of all 14 measured coefficients, typically by a third."}, "notes": ["BoltzTraP2 interpolated the bands from 181 k-points that symmetry leaves distinct, and misses further points near the edges by about 3 meV.", "Each mass is that of one parabolic band with as many holes and the same conductivity or Seebeck coefficient.", "The values without an axis are for grains of all orientations side by side.", "While one sign of carrier conducts, the coefficient depends on how the relaxation time changes with energy, and not on its length. The second set of values has scattering in proportion to the density of states, which in doped crystals missed measurements by more, nearly always falling short, and sometimes had the wrong sign.", "Doping only moves the Fermi level in the static crystal's bands, which is crude at 10²¹ per cm³. Phonon drag and polarons are left out, and whether the crystal can be so doped or so heated isn't calculated.", "The remaining notes are on the crystal's structure and ground state.", "The gap in r²SCAN is typically 20 to 30% too narrow, by our tests."], "structure": {"cell": {"a": 6.815, "c": 12.387}, "sites": [["Ba", "4a", 0.1768, 0.1768, 0], ["Pt", "8b", 0.0062, 0.25, 0.3749], ["S", "4a", 0.7444, 0.7444, 0], ["S", "8b", 0.165, 0.256, 0.7461]], "relaxed_in": "r²SCAN", "starting_structure": "a measured one from the Crystallography Open Database"}, "values": {"net_doping_per_cm3": [1e+18, 1e+19, 1e+20, 1e+21], "seebeck_coefficient_microvolt_per_K": {"300 K": [520, 324, 151, 75], "600 K": [652, 455, 269, 132], "900 K": [732, 534, 341, 171]}, "seebeck_coefficient_with_scattering_by_density_of_states_microvolt_per_K": {"300 K": [454, 259, 83, 13], "600 K": [553, 355, 166, 44], "900 K": [627, 429, 237, 91]}, "seebeck_coefficient_by_axis_microvolt_per_K": {"a": {"300 K": [528, 332, 162, 80], "600 K": [667, 470, 283, 138], "900 K": [743, 545, 351, 176]}, "c": {"300 K": [498, 300, 112, 10], "600 K": [578, 380, 187, 49], "900 K": [646, 448, 254, 99]}}, "conductivity_over_relaxation_time_1e18_per_ohm_m_s": {"300 K": [0.021, 0.21, 1.9, 13], "600 K": [0.016, 0.16, 1.5, 12], "900 K": [0.013, 0.13, 1.3, 11]}, "conductivity_over_relaxation_time_by_axis_1e18_per_ohm_m_s": {"a": {"300 K": [0.024, 0.24, 2.2, 18], "600 K": [0.02, 0.2, 1.9, 17], "900 K": [0.017, 0.17, 1.7, 15]}, "c": {"300 K": [0.016, 0.15, 1.3, 2.4], "600 K": [0.0081, 0.079, 0.68, 2.4], "900 K": [0.0044, 0.044, 0.4, 2.1]}}, "fermi_level_below_the_valence_band_top_eV": {"300 K": [-0.09, -0.03, 0.05, 0.19], "600 K": [-0.25, -0.13, -0.01, 0.16], "900 K": [-0.45, -0.27, -0.09, 0.13]}, "conductivity_mass_in_electron_masses": {"300 K": [1.3, 1.3, 1.5, 2.2], "600 K": [1.8, 1.8, 1.9, 2.4], "900 K": [2.2, 2.2, 2.2, 2.6]}, "seebeck_mass_in_electron_masses": {"300 K": [1.2, 1.2, 1.3, 2.6], "600 K": [1.7, 1.7, 1.8, 2.6], "900 K": [2.1, 2.1, 2.2, 2.5]}, "highest_power_factor_over_relaxation_time_1e10_W_per_m_K2_s": {"300 K": 7.2, "600 K": 21, "900 K": 32}, "doping_at_that_power_factor_per_cm3": {"300 K": 1e+21, "600 K": 1e+21, "900 K": 1e+21}, "seebeck_coefficient_at_that_power_factor_microvolt_per_K": {"300 K": 75, "600 K": 132, "900 K": 171}, "with_a_coefficient_of_at_least_100_microvolt_per_K": {"highest_power_factor_over_relaxation_time_1e10_W_per_m_K2_s": {"300 K": 5.1}, "doping_at_that_power_factor_per_cm3": {"300 K": 3e+20}, "seebeck_coefficient_at_that_power_factor_microvolt_per_K": {"300 K": 100}}, "gap_of_these_bands_eV": 2.06}, "ground_state": {"method": "r²SCAN", "program": "dft", "energy_above_hull_meV_per_atom": 0, "magnetic_order": "none"}, "notes_on_the_results": {"notes": ["The bands are r²SCAN's, corrected by a fit to HSE06's own levels at 46 k-points. Near the edges the fit misses a point that is left out of it by about 10 meV, on average.", "The bands have a gap of 2.06 eV, against a gap of 1.24 eV in r²SCAN with spin–orbit coupling.", "Within 0.3 eV of their top, the valence bands have maxima at Γ (one valley), at Z (one valley, in one spin–orbit branch, 0.13 eV lower), at Γ (one valley, in one spin–orbit branch, 0.14 eV lower), at Z (one valley, 0.17 eV lower) and further off at other points. Near the conduction band's bottom the fit misses one of HSE06's own levels by 62 meV. Valleys with a barrier of under 15 meV between them count as one. Where the coupling parts the spins, a valley that is named for a point may lie beside it.", "The highest power factor is sought among the dopings of 10¹⁷ to 10²¹ per cm³ that give the coefficient the carriers' own sign, and leave the Fermi level within 0.5 eV of the gap. At 300, 600 and 900 K it is still rising at one of those limits. At 300 K its coefficient is under 100 μV/K in size, so the carriers' own conduction of heat would leave a poor thermoelectric."]}, "run_times": {"this_property": ["r²SCAN+SOC single point with band energies, 9 runs (24 atoms, 16 k-points): from 25 s (bands at 4 k-points) to 2.2 min (bands at 55 k-points) on 16 vCPUs (AMD EPYC), summing to 11 min.", "Gaussian-process model of a hybrid's correction to the bands, 4 runs: 2 to 4 s each on 4 vCPUs (Intel Xeon), summing to 11 s.", "HSE06+SOC single point with band energies, 7 runs (24 atoms, 8 k-points, bands at 6 k-points, light settings): 2.8 to 4.0 min each on 32 vCPUs (AMD EPYC), summing to 23 min.", "BoltzTraP2, band interpolation and Boltzmann transport (24 atoms, 36 bands, 181 irreducible k-points): 7 s on 4 vCPUs (Intel Xeon).", "BoltzTraP2, band interpolation and search for valleys (24 atoms, 36 bands, 181 irreducible k-points): 5 s on 4 vCPUs (Intel Xeon).", "Together these used 15 vCPU-hours."]}}